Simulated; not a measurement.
{"formula": "MoBr3", "space_group": "P6_3/mcm", "property": "infrared spectrum", "method": {"name": "r²SCAN+U+rVV10 (U = 2.7 eV on Mo), from the harmonic vibrations at Γ and the Born charges, with those charges from Berry phases, and with the electronic permittivity in HSE06", "program": "dft", "known_error": "In our tests of r²SCAN on 200 measured infrared and Raman lines of 41 crystals, half of the frequencies were within 1.6% and nine in ten within 7%, soft ones worst, but no intensity was compared with a measurement; none of those tests was on a magnet."}, "notes": ["Only a few kinds of bond are examined in naming a mode's motion, so it may also stretch others.", "The magnetic order has less symmetry than the atoms, and the modes are averaged over its domains, so any splitting that it causes is left out.", "The lines are at their harmonic, transverse frequencies. Stability away from Γ wasn't calculated. Intensities are areas, averaged over directions and for a mole of the formula as it's written. A relative one has the largest as 100, and is null where symmetry forbids the line. Brackets give the direction of the field that is absorbed. Only the main shares of the kinetic energy are given.", "The remaining notes are on the crystal's structure and ground state.", "A real form can lie above another if it is made at high pressure or temperature. DFT can also misrank two forms, as r²SCAN puts rutile above anatase, and hcp Co above bcc.", "r²SCAN+U+rVV10 can choose the wrong magnetic order, or give one to a crystal that really has none."], "caution": "Some of these results are doubtful; see the notes after them.", "values": {"infrared_active_lines": 3, "strongest_line_cm-1": 208, "its_intensity_km_per_mol": 203, "total_intensity_km_per_mol": 309, "highest_polar_longitudinal_frequency_cm-1": 263, "lines": [{"frequency_cm-1": 51, "symmetry": "A2g", "relative_intensity": null, "raman_active": false, "kinetic_energy": "Br 100%"}, {"frequency_cm-1": 78, "symmetry": "E2g", "relative_intensity": null, "raman_active": true, "kinetic_energy": "Br 100%"}, {"frequency_cm-1": 82, "symmetry": "B2u", "relative_intensity": null, "raman_active": false, "kinetic_energy": "Br 100%"}, {"frequency_cm-1": 86, "symmetry": "E2u", "relative_intensity": null, "raman_active": false, "kinetic_energy": "Br 72%, Mo 28%"}, {"frequency_cm-1": 103, "symmetry": "E1u (⊥ c)", "relative_intensity": 0, "raman_active": false, "kinetic_energy": "Br 87%"}, {"frequency_cm-1": 120, "symmetry": "B1u", "relative_intensity": null, "raman_active": false, "kinetic_energy": "Br 66%, Mo 34%"}, {"frequency_cm-1": 134, "symmetry": "E1g", "relative_intensity": null, "raman_active": true, "kinetic_energy": "Br 100%"}, {"frequency_cm-1": 159, "symmetry": "B2g", "relative_intensity": null, "raman_active": false, "kinetic_energy": "Br 100%"}, {"frequency_cm-1": 179, "symmetry": "E2g", "relative_intensity": null, "raman_active": true, "kinetic_energy": "Br 100%"}, {"frequency_cm-1": 189, "symmetry": "E2u", "relative_intensity": null, "raman_active": false, "kinetic_energy": "Mo 72%, Br 28%", "motion": "stretches Mo–Br"}, {"frequency_cm-1": 198, "symmetry": "A1g", "relative_intensity": null, "raman_active": true, "kinetic_energy": "Br 100%"}, {"frequency_cm-1": 208, "symmetry": "A2u (∥ c)", "relative_intensity": 100, "raman_active": false, "kinetic_energy": "Mo 71%, Br 29%", "motion": "stretches Mo–Br"}, {"frequency_cm-1": 251, "symmetry": "E1u (⊥ c)", "relative_intensity": 52, "raman_active": false, "kinetic_energy": "Mo 59%, Br 41%", "motion": "stretches Mo–Br"}, {"frequency_cm-1": 259, "symmetry": "B1u", "relative_intensity": null, "raman_active": false, "kinetic_energy": "Mo 66%, Br 34%", "motion": "stretches Mo–Br"}]}, "structure": {"cell": {"a": 6.558, "c": 6.422}, "sites": [["Mo", "2b", 0, 0, 0], ["Br", "6g", 0.3158, 0, 0.25]], "relaxed_in": "r²SCAN+U+rVV10 (U = 2.7 eV on Mo)", "starting_structure": "a measured one from the Crystallography Open Database"}, "ground_state": {"method": "r²SCAN+U+rVV10", "program": "dft", "energy_above_hull_meV_per_atom": 31, "magnetic_order": "antiferromagnetic"}, "notes_on_the_results": {"notes": ["Those differ slightly, which adds to the error of any difference between the runs, and can by itself fail a check.", "The field's k-mesh was a little too coarse. So HSE06's response is corrected by half of the change that PBEsol+U shows from that mesh to a converged one, since HSE06's electronic permittivity changed by about that share in our tests. Uncorrected, the mean electronic permittivity is 4.19. In our tests HSE06's electronic permittivity was 5% below the measured one in MnO, and 7 to 25% below PBEsol+U's in four oxides.", "By symmetry, the optical modes are A1g + E1g + 2E2g, seen in Raman spectra alone; A2u + 2E1u, seen in infrared spectra alone; and A2g + 2B1u + B2g + B2u + 2E2u, seen in neither.", "The Born charges, as means over directions and each element's atoms, are 2.45 for Mo and −0.82 for Br. A line's dipole needn't follow from the mean Born charges, since their principal values run from 1.79 to 3.78 for Mo and from −1.26 to −0.15 for Br.", "The remaining notes are on the crystal's structure and ground state.", "The crystal's relaxation began in space group Pmmn with 16 atoms in the primitive cell, and ended within 0.03 Å of the higher symmetry of space group P6_3/mcm.", "The crystal lies 31 meV per atom above another structure of this formula, one built by analogy with a form of CrBr₃, in space group R-3.", "A U works against bonds between atoms of Mo or W, and favours moments in their place. In this crystal, atoms of Mo or W have moments, and their polyhedra share edges or faces. Not all such neighbours really bond. But if these do, their moments, their couplings and the gap may be false, and a form with shorter bonds may be more stable.", "The gap in r²SCAN+U+rVV10 may be too narrow, but a U on Mo or W can also open a gap in a crystal that is really a metal."]}, "run_times": {"this_property": ["r²SCAN+U+rVV10 finite-difference Γ-point phonons with their ground state (8 atoms, 36 k-points, spin-polarised): 2.0 min on 16 vCPUs (Intel Xeon).", "r²SCAN+U+rVV10 single point with Berry-phase polarisation (8 atoms, 4×4×4 k-mesh, spin-polarised): 47 s on 4 vCPUs (Intel Xeon).", "r²SCAN+U+rVV10 single point with Berry-phase polarisation, 3 runs (8 atoms, 4×4×4 k-mesh, spin-polarised): 19 to 40 s each on 16 vCPUs, summing to 88 s.", "r²SCAN+U+rVV10 single point with Berry-phase polarisation, 3 runs (8 atoms, 4×4×4 k-mesh, spin-polarised): 20 to 38 s each on 4 vCPUs (Intel Xeon), summing to 92 s.", "r²SCAN+U+rVV10 single point with Berry-phase polarisation, 3 runs (8 atoms, 4×4×4 k-mesh, spin-polarised): 8 to 20 s each on 16 vCPUs, summing to 47 s.", "HSE06 single point (8 atoms, 16 k-points, spin-polarised): 24 s on 16 vCPUs (Intel Xeon).", "HSE06 DFPT permittivity and Born charges with their ground state (8 atoms, 16 k-points, spin-polarised): 16 min on 16 vCPUs (Intel Xeon).", "PBEsol+U single point, 2 runs (spin-polarised): 17 s (16 atoms, 18 k-points) and 31 s (8 atoms, 180 k-points) on 4 vCPUs.", "PBEsol+U single point (16 atoms, 90 k-points, spin-polarised): 16 s on 16 vCPUs (Intel Xeon).", "PBEsol+U single point with band energies, 2 runs (8 atoms, 180 k-points, spin-polarised): 13 s (bands at 100 k-points) and 14 s (bands at 62 k-points) on 16 vCPUs (Intel Xeon).", "PBEsol+U DFPT permittivity and Born charges with their ground state (8 atoms, 16 k-points, spin-polarised): 54 s on 4 vCPUs (Intel Xeon).", "PBEsol+U DFPT permittivity and Born charges with their ground state (8 atoms, 72 k-points, 288-point k-mesh for the field's response in a reduced basis, 480-point k-mesh for the sum of the electric susceptibility, spin-polarised): 4.6 min on 16 vCPUs (Intel Xeon).", "Together these used 7.1 vCPU-hours."]}}